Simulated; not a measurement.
{"formula": "Sn3O4", "space_group": "P2_1/c", "property": "barrier to an ion's migration", "of": {"ion": "O", "charge": -2, "mechanism": "vacancy", "path": "the easiest"}, "method": {"name": "r²SCAN+rVV10 in a supercell, on paths from nudged elastic bands in the learned potential PET-MAD", "program": "The DFT code, with UPET 0.3.1 and ASE 3.30 for the paths", "known_error": "For doubly charged ions in crystals without moments we have compared only four barriers with measurements, which plain r²SCAN missed by 0.1 to 0.3 eV, three of them too low."}, "notes": ["The barrier is the least energy, above the lowest form of one isolated vacancy, at which the hops that were found join into an endless path. The energy to make the vacancy, its binding to other defects, and zero-point motion are left out.", "The supercell has 56 atoms and repeats every 9.7 Å, with the crystal's lattice held. The vacancy is made by removing O²⁻, against a uniform background charge, so no polaron goes with it.", "The potential's own figures come from structures that the learned potential PET-MAD relaxed and DFT didn't. The potential was trained on r²SCAN, and has no notion of charge.", "The limiting hop is that of DFT's path, and needn't be the one that sets the potential's own barrier.", "Within one search, any second potential only recalculates the energies, with no atom moved, and its figures aren't given here.", "An element's sites are numbered in the order in which the structure lists them.", "The search follows a limited number of forms and hops, and can miss a lower path.", "Fixed settings of the search for hops, unless a run says otherwise: BFGS relaxes the defect's forms to 0.015 eV/Å or for 150 steps, whichever comes first. Each hop is first relaxed halfway along, in up to 5 of the roomiest ways past the atoms in between. Only hops that may bear on a barrier, and a few more, get a band, by one of those ways. Another way gets one only if its middle lies below that band's top, so a lower way can be missed. A band starts with 5 to 9 images between its ends, and has springs of 1 eV/Å² and the improved tangent. FIRE moves it to 0.3 eV/Å or for 25 steps, and then, with its top image climbing and looser limits for the others, to 0.04 eV/Å or for 80 steps. A band that passes a resting place is split there. A top image that hasn't settled is then moved on its own, by BFGS. A hop is given up if its ends relax to other places, if over 0.12 eV/Å is left on its top image, or if an atom jumps over 2.2 Å between images. In a larger cell BFGS relaxes each form and saddle to 0.01 eV/Å or for 110 steps, with a saddle kept from moving along its unstable mode, or along its band if none is found. It counts as lost there if its fastest atom's distance to one of its 4 nearest neighbours changes by over 0.3 Å. Any band still running 120 minutes into the search is stopped, and so is any relaxation at 180 minutes.", "Fixed settings of the denser bands in PET-MAD: up to 12 hops that still have no saddle, and may decide the easiest path or the barrier that was asked for, get such bands from two starts, and keep the lower. Those have 7 to 35 images between their ends, whatever number the run has set, and springs of 5 eV/Å². FIRE moves them whole for up to 250 steps, and only then do their top images climb, by BFGS. They are given up 220 minutes into the search, and in this potential the search's other two limits on time are 180 minutes longer than usual.", "Fixed settings of DFT's correction of a hop: it takes up to 10 quasi-Newton steps, which start from the potential's force constants and move no atom over 0.2 Å. They end once the next is predicted to change the energy by under 0.02 eV, or 0.06 after the last that is allowed, and that change is added. A saddle whose first forces reach 0.15 eV/Å (rms) is also tested by a step off it, if any step is left.", "The values leave out spin–orbit coupling.", "The remaining notes are on the crystal's structure and ground state.", "The gap in r²SCAN+rVV10 is typically 20 to 30% too narrow, by our tests."], "caution": "Some of these results are doubtful; see the notes after them.", "structure": {"cell": {"a": 8.142, "b": 4.843, "c": 5.751, "beta": 94.85}, "sites": [["Sn", "2a", 0, 0, 0], ["Sn", "4e", 0.3263, 0.0018, 0.7091], ["O", "4e", 0.0965, 0.1975, 0.7245], ["O", "4e", 0.2313, 0.6802, 0.5028]], "relaxed_in": "r²SCAN+rVV10", "starting_structure": "a calculated one from the Materials Cloud three-dimensional crystals database, as copied in the data set Massive Atomic Diversity"}, "values": {"barrier_eV": 0.76, "path_crosses_the_crystal": "along b", "hops_calculated_in_DFT": [{"between": "O1 and O2", "length_Å": 2.61, "saddle_above_the_lowest_form_eV": 0.69}, {"between": "O1 and O2", "length_Å": 2.93, "saddle_above_the_lowest_form_eV": 0.76}, {"between": "O1 and O1", "length_Å": 2.92, "saddle_above_the_lowest_form_eV": 0.84}, {"between": "O1 and O1", "length_Å": 2.92, "direction": "in the bc plane", "saddle_above_the_lowest_form_eV": 0.95}, {"between": "O1 and O2", "length_Å": 2.92, "saddle_above_the_lowest_form_eV": 1.14}], "energy_above_the_lowest_form_eV": {"O1": 0.0, "O2": 0.12}, "neighbours_of_the_moving_ion": {"at_the_limiting_saddle": "3 Sn at 2.00 to 2.29 Å and 5 O at 2.60 to 2.92 Å", "nearest_other_atom_there": "Sn at 3.19 Å", "nearest_Sn_there_had_they_not_moved": "1.75 to 3.09 Å", "nearest_Sn_when_it_is_on_its_lattice_site": "3 at 2.07 to 2.11 Å"}, "by_the_learned_potential_alone": {"barrier_without_size_correction_eV": null, "energies_along_the_limiting_hop_without_size_correction_eV": [0.43, 0.59, 0.76, 1.05, 1.13, 0.49, 0.0], "limiting_hop_bows_by_Å": 0.3}}, "ground_state": {"method": "r²SCAN+rVV10", "program": "dft", "energy_above_hull_meV_per_atom": 25, "magnetic_order": "none"}, "notes_on_the_results": {"notes": ["As the potential relaxes it in this supercell, without DFT, the vacancy is lowest at O2. It is 0.40 eV higher at O1. As DFT relaxed O2, an atom moved 0.8 Å, so its energy may be another form's.", "The potential's figures are counted from its own lowest form, which it puts 0.40 eV below the one that is lowest in r²SCAN+rVV10.", "The barrier isn't corrected for the strain between the defect and its periodic copies, which is often worth 0.1 eV. The potential's correction, from a cell of 280 atoms (16.3 Å), wasn't applied, since the potential misses r²SCAN+rVV10's energy for a form or saddle here by over 0.2 eV. With the larger cell's energies, the potential's own barrier would go from 1.14 to 0.61 eV. No elastic band was run there, and its forms and saddles were only relaxed again, so one of them may have turned into another. By a sum over point charges, the charge's interaction with its copies makes the barrier too high by about 0.5 eV divided by the static permittivity, which wasn't calculated.", "On the potential's vacancy and saddle, r²SCAN+rVV10 found forces of 0.38 eV/Å (rms). Relaxing them in r²SCAN+rVV10 moved atoms by up to 0.48 Å. That took 8 steps for the vacancy and 2 steps for the saddle.", "Of 25 candidate hops, the potential has a finished band for 11. With no correction for the cell's size, it has the limiting hop's top at 1.13 eV. The lowest hops that this calculation left to the potential are one from O2 to O2, of 2.95 Å in the bc plane, with its top at 1.72 eV; one from O1 to O2, of 3.21 Å, at 1.84 eV; one from O1 to O2, of 3.06 Å, at 2.02 eV. Those with no finished band include one from O2 to O2, of 4.84 Å along b, whose roughly relaxed middle lies at 2.06 eV.", "No barrier is given for all three directions, since DFT didn't settle the saddle in 10 steps from the learned potential's structure.", "The potential's own barrier has no value, since the top of a hop that may decide the barrier changes from 1.14 to 0.61 eV between supercells of 56 and 280 atoms. Taken as they stand, its energies give 1.14 eV in this supercell."]}, "run_times": {"this_property": ["The learned potential PET-MAD, relaxations and nudged elastic bands for a vacancy's hops, then single points of the smaller cell in PET-OMat (55 atoms, at least 11 paths, minima and saddles relaxed again with 279 atoms): 37 min on 16 vCPUs (AMD EPYC).", "The learned potential PET-MAD, finite-difference Hessian to precondition DFT's steps, 7 runs (55 atoms): 33 to 69 s each on 4 vCPUs (AMD EPYC), summing to 5.7 min.", "r²SCAN+rVV10 single point, 34 runs (55 atoms, 1 k-point, charged cell): 11 to 25 s each on 4 vCPUs (AMD EPYC), summing to 10 min.", "Together these used 11 vCPU-hours."]}}